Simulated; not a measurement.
{"formula": "Cu2SiSe2S", "space_group": "Cmc2_1", "property": "electric field gradients and quadrupole couplings", "method": {"name": "r²SCAN", "program": "dft", "known_error": "In our tests on 74 crystals, 83 quadrupole couplings of various elements lay typically 10% from the measured ones, and within 25% four times in five, though small ones can be far off."}, "notes": ["The gradients are for atoms at rest. Vzz is the tensor's principal value of largest size. A coupling is the size of eQVzz/h, for the isotope's tabulated quadrupole moment Q (Stone, IAEA, INDC(NDS)-0833, 2021).", "The remaining notes are on the crystal's structure and ground state.", "r²SCAN puts Cu's and Ag's filled d levels too high, so such a compound's gap is typically 0.6 to 1.1 eV too narrow, and can close."], "caution": "The crystal's structure or ground state is in some doubt; see the notes after the results.", "structure": {"cell": {"a": 11.426, "b": 6.575, "c": 6.224}, "sites": [["Cu", "8b", 0.1507, 0.1731, 0], ["Si", "4a", 0, 0.3394, 0.4856], ["Se", "8b", 0.1636, 0.1768, 0.3826], ["S", "4a", 0, 0.3485, 0.8522]], "relaxed_in": "r²SCAN", "starting_structure": "a calculated one, made by putting other elements into a structure from the Materials Project or the Crystallography Open Database and relaxing it with the learned potential PET-OMat"}, "values": {"sites": {"Cu": {"Vzz_1e21_V_per_m2": 1.5, "asymmetry": 0.54, "Vzz_axis": "at 20° to its shortest bond (to S)", "isotope": "63Cu", "quadrupole_coupling_size_MHz": 7.97, "highest_NQR_line_MHz": 4.18}, "Si": {"Vzz_1e21_V_per_m2": -3.23, "asymmetry": 0.72}, "Se": {"Vzz_1e21_V_per_m2": 25.5, "asymmetry": 0.06}, "S": {"Vzz_1e21_V_per_m2": -11.2, "asymmetry": 0.8, "isotope": "33S", "quadrupole_coupling_size_MHz": 18.8, "highest_NQR_line_MHz": 10.4}}}, "ground_state": {"method": "r²SCAN", "program": "dft", "energy_above_hull_meV_per_atom": 32, "magnetic_order": "none"}, "notes_on_the_results": {"notes": ["By Löwdin's projections, Cu's d orbitals hold 9.82 electrons, and dxy + dx²−y² − (dxz + dyz)/2 − dz² is +0.03, with z along the axis of Vzz. These counts move charge from anions to cations, so they compare only between sites with like neighbours, and to about 0.03 electron. A positive imbalance makes Vzz more positive, but uneven p orbitals, which aren't counted, often outweigh it.", "The remaining notes are on the crystal's structure and ground state.", "Another structure of this formula, one from our own calculations in space group Cc, lies 22 meV per atom below the crystal."]}, "run_times": {"this_property": ["r²SCAN single point with electric field gradients (12 atoms, 180 k-points): 25 s on 4 vCPUs (AMD EPYC).", "r²SCAN single point (12 atoms, 180 k-points): 33 s on 4 vCPUs (AMD EPYC).", "Together these used 3.9 vCPU-minutes."]}}